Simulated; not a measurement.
{"formula": "SrCaAuAs", "space_group": "F-43m", "property": "Mössbauer parameters", "of": {"nucleus": "197Au"}, "method": {"name": "r²SCAN+rVV10", "program": "dft", "known_error": "In our tests on ten salts, and no alloy, its splittings missed the measured ones by 0.4 mm/s on average, and by as much where they were small."}, "notes": ["The parameters are for atoms at rest. They are calculated with harder PAW data than usual. Velocities are for the γ ray of 77.3 keV.", "The line was fitted to shifts from −1.47 to +2.45 mm/s, so one outside that range may be further off.", "The values leave out spin–orbit coupling."], "caution": "The crystal's structure or ground state is in some doubt; see the notes after the results.", "structure": {"cell": {"a": 7.382}, "sites": [["Sr", "4a", 0, 0, 0], ["Ca", "4b", 0.5, 0.5, 0.5], ["Au", "4c", 0.25, 0.25, 0.25], ["As", "4d", 0.75, 0.75, 0.75]], "relaxed_in": "r²SCAN+rVV10", "starting_structure": "a calculated one from the Alexandria database"}, "values": {"sites": {"Au": {"isomer_shift_mm_per_s": null, "quadrupole_splitting_mm_per_s": 0}}}, "ground_state": {"method": "r²SCAN+rVV10", "program": "dft", "energy_above_hull_meV_per_atom": 81, "magnetic_order": "none"}, "notes_on_the_results": {"notes": ["At Au the isomer shift comes out as +8.58 mm/s.", "By Löwdin's projections, Au's d orbitals hold 9.74 electrons. These counts move charge from anions to cations, so they compare only between sites with like neighbours, and to about 0.03 electron.", "The isomer shift is against a source in Pt, from the density at the nucleus by a straight line that is fitted to the measured shifts of 12 sites. It misses those by nearly a fifth of their range, so the shift isn't given as a value.", "The remaining notes are on the crystal's structure and ground state.", "At its size, the gap in r²SCAN+rVV10 is typically 20 to 40% too narrow, by our tests, and can be under half the real one."]}, "run_times": {"this_property": ["r²SCAN+rVV10 single point with electric field gradients (4 atoms, 7×7×7 k-mesh, 800 eV cutoff): 11 s on 4 vCPUs (AMD EPYC).", "r²SCAN+rVV10 single point (4 atoms, 7×7×7 k-mesh): 8 s on 4 vCPUs (AMD EPYC).", "Together these used 76 vCPU-seconds."]}}